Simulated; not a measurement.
{"formula": "TaNiPd2", "space_group": "Pmmn", "property": "relaxed structure and formation energy", "method": {"name": "r²SCAN", "program": "dft", "known_error": "On alloys and other crystals with few anions or none in our tests, it missed measured formation enthalpies by 0.05 eV per atom and volumes by 1.5% on average. Its competing phases and elements may have used any of our builds. Put on one zero, their energies agreed within 0.13 meV per atom in nine of ten, but about one magnetic run in fifty ended in another state."}, "notes": ["A learned potential took the relaxation's first steps, and DFT finished it. No distortion of lower symmetry was looked for, except any that an order of spins or orbitals brings, so the crystal may be unstable against one.", "The values with spin–orbit coupling rest on a further run, with no atom moved. All the others leave it out.", "The hull is built from a list of measured and predicted phases of these elements, in the same method. Most of those were relaxed by a learned potential and then loosely by DFT, which in a few left the potential's cell as it was.", "In our tests the cohesive energies of 22 transition metals missed by 0.4 eV per atom on average, and a compound carries its elements' errors in proportion.", "The states at the Fermi level are averaged over about 0.1 eV.", "The formation energy is relative to bcc Ta, ferromagnetic fcc Ni and fcc Pd (ferromagnetic in r²SCAN, unlike the real metal; the moments lower that metal by about 10 meV per Pd atom).", "Our list of phases has no other structure of this formula, so none was compared."], "structure": {"origin_choice": 2, "cell": {"a": 4.427, "b": 5.354, "c": 4.8}, "sites": [["Ta", "2a", 0.25, 0.25, 0.1441], ["Ni", "2b", 0.25, 0.75, 0.1576], ["Pd", "4e", 0.25, 0.5, 0.666]], "relaxed_in": "r²SCAN", "before_relaxation": {"source": "a calculated one from the Alexandria database", "space_group": "Pmmn", "origin_choice": 2, "cell": {"a": 4.465, "b": 5.411, "c": 4.851}, "sites": [["Ta", "2a", 0.25, 0.25, 0.1452], ["Ni", "2b", 0.25, 0.75, 0.1577], ["Pd", "4e", 0.25, 0.5001, 0.6667]]}}, "values": {"formation_energy_eV_per_atom": -0.39, "energy_above_hull_meV_per_atom": 44, "cohesive_energy_eV_per_atom": 5.59, "band_gap_eV": 0.0, "states_at_fermi_level_per_eV_per_atom": 0.52, "unenhanced_sommerfeld_coefficient_mJ_per_K2_per_mol_of_atoms": 1.21, "density_g_per_cm3": 13.21, "volume_Å3_per_atom": 14.22, "magnetic_order": "none", "formation_energy_with_spin_orbit_eV_per_atom": -0.393, "band_gap_with_spin_orbit_eV": 0.0, "states_at_fermi_level_with_spin_orbit_per_eV_per_atom": 0.51, "dimensions_of_bonding": 3, "is_polar": false, "nearest_neighbours_Å": {"Ta–Ni": 2.64, "Ta–Pd": 2.66}, "neighbours": {"Ta": "4 Ni (2 at 2.64 and 2 at 2.68 Å) and 8 Pd (2 at 2.66, 4 at 2.74 and 2 at 2.84 Å) [anticuboctahedron]", "Ni": "4 Ta (2 at 2.64 and 2 at 2.68 Å) and 8 Pd (2 at 2.71, 4 at 2.72 and 2 at 2.78 Å) [anticuboctahedron]", "Pd": "4 Ta (1 at 2.66, 2 at 2.74 and 1 at 2.84 Å), 4 Pd (2 at 2.68 and 2 at 2.73 Å) and 4 Ni (1 at 2.71, 2 at 2.72 and 1 at 2.78 Å) [anticuboctahedron]"}, "shortest_distances_of_other_pairs_Å": {"Ta–Ta": 3.74, "Ni–Ni": 3.79}, "lowest_mixture_of_other_formulas": [{"formula": "TaPd3", "space_group": "I4/mmm", "share_of_atoms": 0.667, "formation_energy_eV_per_atom": -0.481, "structure_is_from": "the Materials Project"}, {"formula": "TaNi3", "space_group": "I4/mmm", "share_of_atoms": 0.333, "formation_energy_eV_per_atom": -0.341, "structure_is_from": "the Materials Project"}], "energy_above_that_mixture_meV_per_atom": 44}, "notes_on_the_results": {"notes": ["No lower state came from starting with parallel or opposed spins."]}, "run_times": {"relaxation_and_ground_state": ["The learned potential PET-OMat, first guess at the structure, which DFT may not use (8 atoms): 8 s on 4 vCPUs (AMD EPYC).", "r²SCAN single point, 9 runs (8 atoms): from 5 s (300 k-points, light settings) to 42 s (300 k-points, spin-polarised, light settings) on 4 vCPUs, summing to 2.3 min.", "r²SCAN single point, 4 runs (16 atoms, spin-polarised, light settings): from 10 s to 20 s (both of those: 150 k-points) on 16 vCPUs, summing to 52 s.", "r²SCAN relaxation (8 atoms, 336 k-points, 5 steps): 7 s on 16 vCPUs (AMD EPYC).", "r²SCAN single point with band energies (8 atoms, 420 k-points, bands at 320 k-points): 9 s on 16 vCPUs (Intel Xeon).", "r²SCAN single point with density of states (8 atoms, 216 k-points, 1,728-point k-mesh for the density of states): 6 s on 16 vCPUs (AMD EPYC).", "r²SCAN+SOC single point with density of states (8 atoms, 216 k-points, 1,728-point k-mesh for the density of states): 72 s on 16 vCPUs (Intel Xeon).", "Together these used 49 vCPU-minutes."]}}